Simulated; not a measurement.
{"formula": "RbH2PO4·H2O", "space_group": "P2_1/c", "property": "Seebeck coefficient against doping and temperature", "of": {"carriers": "electrons"}, "method": {"name": "Boltzmann equation at a constant relaxation time, on r²SCAN's bands with spin–orbit coupling", "program": "The DFT code and BoltzTraP2 26.3.1", "known_error": "In our only tests with gaps over 1 eV in r²SCAN, on three oxides and TiCoSb, whose gaps reach 2.2 eV, it fell short of all 14 measured coefficients, typically by a third. Our checks add no k-points between the lines that a note describes, so a value can occasionally be off by several times what they show, above all where many bands cross near an edge, as in a supercell."}, "notes": ["Each mass is that of one parabolic band with as many electrons and the same conductivity or Seebeck coefficient.", "The values without an axis are for grains of all orientations side by side. In so low a symmetry the axes are the conductivity's principal ones, which are found anew at each doping and temperature.", "While one sign of carrier conducts, the coefficient depends on how the relaxation time changes with energy, and not on its length. The second set of values has scattering in proportion to the density of states, which in doped crystals missed measurements by more, nearly always falling short, and sometimes had the wrong sign.", "The highest power factor is sought among the dopings of 10¹⁷ to 10²¹ per cm³ that give the coefficient the carriers' own sign, and leave the Fermi level within 0.5 eV of the gap.", "Doping only moves the Fermi level in the static crystal's bands, which is crude at 10²¹ per cm³. Phonon drag and polarons are left out, and whether the crystal can be so doped or so heated isn't calculated.", "The remaining notes are on the crystal's structure and ground state.", "The gap in r²SCAN is typically 20 to 30% too narrow, by our tests."], "structure": {"cell": {"a": 7.151, "b": 7.762, "c": 9.453, "beta": 104.15}, "sites": [["Rb", "4e", 0.1779, 0.2232, 0.0396], ["H", "4e", 0.0642, 0.5162, 0.2148], ["H", "4e", 0.1214, 0.5862, 0.7765], ["H", "4e", 0.3606, 0.6798, 0.4452], ["H", "4e", 0.4261, 0.5061, 0.8305], ["P", "4e", 0.3667, 0.7091, 0.1536], ["O", "4e", 0.0062, 0.5329, 0.7175], ["O", "4e", 0.2035, 0.5855, 0.1018], ["O", "4e", 0.3585, 0.6352, 0.5441], ["O", "4e", 0.3786, 0.7083, 0.8018], ["O", "4e", 0.432, 0.1219, 0.3449]], "relaxed_in": "r²SCAN", "starting_structure": "a calculated one from the Materials Project"}, "values": {"net_doping_per_cm3": [1e+18, 1e+19, 1e+20, 1e+21], "seebeck_coefficient_microvolt_per_K": {"300 K": [-405, -214, -69, null], "600 K": [-495, -300, -125, null], "900 K": [-549, -352, -167, null]}, "seebeck_coefficient_with_scattering_by_density_of_states_microvolt_per_K": {"300 K": [-361, -174, -46, null], "600 K": [-449, -255, -90, null], "900 K": [-501, -305, -126, null]}, "seebeck_coefficient_by_axis_microvolt_per_K": {"best conducting": {"300 K": [null, null, -69, null], "600 K": [-495, -300, -125, null], "900 K": [-549, -352, -167, null]}, "second": {"300 K": [null, null, -69, null], "600 K": [-495, -300, -125, null], "900 K": [-549, -352, -168, null]}, "third": {"300 K": [-405, -214, -69, null], "600 K": [-495, -300, -125, null], "900 K": [-548, -352, -167, null]}}, "conductivity_over_relaxation_time_1e18_per_ohm_m_s": {"300 K": [null, null, 5.4, null], "600 K": [0.054, 0.54, 5.3, null], "900 K": [0.053, 0.53, 5.2, null]}, "conductivity_over_relaxation_time_by_axis_1e18_per_ohm_m_s": {"best conducting": {"300 K": [null, null, 5.5, null], "600 K": [0.056, 0.56, 5.5, null], "900 K": [0.055, 0.55, 5.4, null]}, "second": {"300 K": [null, null, 5.3, null], "600 K": [0.054, 0.53, 5.2, null], "900 K": [0.052, 0.52, 5.1, null]}, "third": {"300 K": [0.054, 0.54, 5.2, null], "600 K": [0.053, 0.53, 5.2, null], "900 K": [0.052, 0.52, 5.1, null]}}, "fermi_level_above_the_conduction_band_bottom_eV": {"300 K": [-0.06, 0.01, 0.15, null], "600 K": [-0.17, -0.04, 0.13, null], "900 K": [-0.3, -0.12, 0.11, null]}, "conductivity_mass_in_electron_masses": {"300 K": [null, null, 0.53, null], "600 K": [0.52, 0.52, 0.53, null], "900 K": [0.53, 0.53, 0.54, null]}, "seebeck_mass_in_electron_masses": {"300 K": [0.5, 0.5, 0.51, null], "600 K": [0.51, 0.51, 0.51, null], "900 K": [0.51, 0.51, 0.52, null]}, "highest_power_factor_over_relaxation_time_1e10_W_per_m_K2_s": {"300 K": null, "600 K": 8.3, "900 K": 15}, "doping_at_that_power_factor_per_cm3": {"300 K": null, "600 K": 9e+19, "900 K": 2e+20}, "seebeck_coefficient_at_that_power_factor_microvolt_per_K": {"300 K": null, "600 K": -135, "900 K": -131}, "gap_of_these_bands_eV": 6.03}, "ground_state": {"method": "r²SCAN", "program": "dft", "energy_above_hull_meV_per_atom": 5, "magnetic_order": "none"}, "notes_on_the_results": {"notes": ["The bands have a gap of 6.03 eV, against a gap of 6.03 eV without spin–orbit coupling.", "Within 0.3 eV of their bottom, the conduction bands have minima at Γ (one valley).", "The sums count the calculated bands' states within 1.2 eV of the band edges, with BoltzTraP2's limit on the Fermi function's argument (fd._FD_XMAX) set to 60. For the second set, our script finds the mean squared velocity at each energy in bins of 0.005 meV, on up to eight randomly shifted k-meshes.", "BoltzTraP2 interpolated the bands from 330 k-points that symmetry leaves distinct, and misses further points near the edges by about 1 meV. The crystal's lattice planes lie up to 9.2 Å apart, so each k-point near a band edge was put on a line of 12 across the zone, at right angles to those planes. As a check, the sums were repeated with lines of half as many, and with a Fourier series that is smoother from one line to the next, each time with other random shifts. That changes the given tables of Seebeck coefficients and conductivities by 5% or less, with a coefficient's size taken as at least 86 μV/K and at most 500. Any that it changes by over 5%, or doesn't give, is null, as is an axis's coefficient wherever its conductivity is. So is any mass or power factor that rests on one, or itself changes by over 10%, or whose best doping isn't settled.", "A Seebeck coefficient is also null where the Fermi level would lie over 0.5 eV beyond the gap, which wasn't calculated."]}, "run_times": {"this_property": ["r²SCAN+SOC single point with band energies, 3 runs (44 atoms, 24 k-points): from 41 s (bands at 26 k-points) to 94 s (bands at 77 k-points) on 16 vCPUs (Intel Xeon), summing to 3.2 min.", "r²SCAN+SOC single point with band energies, 2 runs (44 atoms, 24 k-points, bands at 114 k-points): 3.6 to 4.4 min each on 16 vCPUs (Intel Xeon).", "BoltzTraP2, band interpolation and Boltzmann transport, 3 runs (44 atoms, 18 bands): from 20 s (228 irreducible k-points) to 25 s (330 irreducible k-points) on 4 vCPUs (AMD EPYC), summing to 66 s.", "BoltzTraP2, band interpolation and search for valleys (44 atoms, 18 bands, 108 irreducible k-points): 2 s on 4 vCPUs (AMD EPYC).", "Together these used 3.1 vCPU-hours."]}}